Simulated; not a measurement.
{"fragment": "SiH3I", "formula": "SiH3I", "face": "IrSi(011)", "about": "Part of a network of reactions for the thermal atomic layer deposition of IrSi on itself. The slab was cut from the crystal at rev-vdW-DF2's lattice (a = 5.556, b = 3.295, c = 6.265 Å), and is 7.4 Å thick, with its lowest 50% of atoms held and Si outermost. In rev-vdW-DF2 it had the lowest surface energy, by only 1 to 3%, of 38 endings of 9 low-index faces that aren't polar, each in its smallest cell, at chemical potentials midway between those of the film's equilibria with its two neighbouring solids. In rev-vdW-DF2's tests of this slab with Cl, CO and an adatom, a finer k-mesh than the energies' moved an energy of adsorption by up to 0.03 eV (1.6%), and more held layers by 0.07 eV (4.1%), where the percentages are of those energies' mean size.", "method": "Plane-wave PAW DFT. rev-vdW-DF2 made the structures and vibrations, from starts that learned potentials proposed, and r²SCAN+rVV10, optB88-vdW and RPBE are single points on those structures. optB88-vdW is close kin to rev-vdW-DF2, so their agreement shows little, and RPBE has no dispersion, so it binds large fragments too weakly. A star marks what is adsorbed. Each fragment is alone in its cell on a clean face, where a film that grows is crowded and rough. Energies are electronic, with no zero-point energy unless they say so. The slab is Ir48Si48, with its lowest 48 atoms held, in a cell of 1.57 nm² by 25 Å, with a dipole correction. Its k-mesh is 2×2 shifted for structures and 2×2 shifted for energies, which are extrapolated from a Gaussian smearing of 0.2 eV. Each energy had a search for lower electronic states. rev-vdW-DF2's also tested for a magnet, and the other methods have spin only where it found one. Free molecules and solids were relaxed in rev-vdW-DF2 too, in cells and meshes of their own, and each method has one cutoff for them and the slab. Atoms count as bonded within 1.22 times the sum of their covalent radii plus 0.1 Å, and hollows of different stacking aren't told apart. Wavenumbers are with the slab held still, so by the reduced mass the stretch of a bond to one of its atoms is too low, by up to about half where that atom is much the lighter.", "search": "The learned potential PET-MAD relaxed 40 starts, which were made by bringing the free molecule down onto the face, so a form that lies behind a barrier isn't among them. It then tried 16 changes to the lowest. Another learned potential relaxed 96 more starts. DFT relaxed 5 of the proposed structures.", "known_errors": ["Against 9 binding energies of H, O and small molecules on Ru, Rh and Ir, derived from measurements, the mean absolute error was 0.33 eV (29% of the mean size) in rev-vdW-DF2, 0.49 (43%) in r²SCAN+rVV10, 0.33 (29%) in optB88-vdW and 0.29 (25%) in RPBE. In rev-vdW-DF2, all of them were too strong. RPBE's error is mostly that of NH₃ and two alkanes, which it binds too weakly or not at all. In rev-vdW-DF2, 7 differences between them of over 0.2 eV (0.61 on average) were 25% off, and 100% had the right sign. So rev-vdW-DF2 missed our pass mark (0.2 eV and 25%, with differences under 50% off and 85% right in sign). Trends between faces are barely tested. No measured case had a halogen, a precursor or a large ligand, or was on Mo or a compound.", "A random 75 early fragments were searched again, about three times as hard and from another seed. In rev-vdW-DF2 that found a state over 0.1 eV lower (3% of a mean formation energy) in 6 of them, by at most 0.8 eV. The larger ones among them had had about 50 to 65 starts on PET-MAD, where later ones have 112."], "first_starts_that_became_something_else_on_PET-MAD": {"SiH2I* + H*": 9, "SiH3* + I*": 3, "SiH2* + H* + I*": 2}, "adsorption_energy_eV": {"reaction": "SiH3I(g) → SiH3I*", "rev-vdW-DF2": -0.58, "r²SCAN+rVV10": -0.67, "optB88-vdW": -0.59, "RPBE": 0.18, "range": "0.85 eV, 168% of their mean size (0.09 eV without RPBE)", "signs": "differ, but only by RPBE's"}, "formation_energy_eV": {"reaction": "SiH4(g) + HI(g) → SiH3I* + H2(g)", "rev-vdW-DF2": -1.24, "r²SCAN+rVV10": -1.37, "optB88-vdW": -1.26, "RPBE": -0.44, "range": "0.93 eV, 86% of their mean size (0.13 eV without RPBE)", "signs": "agree"}, "desorption": {"about": "Whole, by detailed balance with an ideal gas, assuming that every collision sticks with no barrier, on 15 sites a nm². It may react sooner. The adsorbate's atoms vibrate harmonically on a rigid slab, with imaginary modes and those under 50 cm⁻¹ raised to that, which understates the entropy of what is loosely bound.", "°C": [200, 300, 400], "rev-vdW-DF2_zero_point_change_on_adsorbing_eV": -0.01, "free_energy_of_adsorption_at_10_Pa_eV": {"rev-vdW-DF2": [0.58, 0.81, 1.04], "r²SCAN+rVV10": [0.49, 0.72, 0.95], "optB88-vdW": [0.57, 0.8, 1.03]}, "log10_rate_constant_per_s": {"rev-vdW-DF2": [10.0, 10.9, 11.5], "r²SCAN+rVV10": [9.0, 10.1, 10.9], "optB88-vdW": [9.9, 10.8, 11.5], "range": [1.0, 0.8, 0.6]}, "unbound_at_this_structure_or_too_weakly_bound_for_a_rate_in": ["RPBE"]}, "in_rev-vdW-DF2": {"bonded": "I to 1 Si", "bonds_to_the_slab_Å": {"I5–Si(s)": [3.02]}, "own_bonds_Å": {"Si1–H2": 1.53, "Si1–H3": 1.49, "Si1–H4": 1.49, "Si1–I5": 2.5}, "bader_charge_e": 0.09, "bader_charges_e": {"Si1": 2.38, "H2": -0.58, "H3": -0.63, "H4": -0.63, "I5": -0.46}, "work_function_eV": {"clean": 4.95, "with_it": 4.55}, "largest_move_of_a_slab_atom_Å": 0.07, "wavenumbers_cm-1": "23 31 50 68 91 262 314 523 541 763 851 884 1801 2149 2194", "poses_and_their_eV_above_it_on_the_structures_mesh": [["I to 1 Si", 0.0], ["I to 1 Ir", 0.08]], "structure_Å": "Si1 0.00 0.00 2.60; H2 0.53 0.81 1.42; H3 -0.08 0.83 3.84; H4 -1.27 -0.71 2.29; I5 1.76 -1.72 3.05; Si(s) 1.81 -1.68 0.03"}, "doubts": ["Some of these results are doubtful; see the notes after them."], "notes_on_the_results": {"doubts": ["In DFT 1 of its 5 starts didn't stay whole, and the lowest of those became SiH2* + H* + I*, so this minimum may be a high and short-lived one, whose energy is no guide to how strongly the face binds it."]}, "run_times": ["a search for a fragment's poses with the learned potential PET-MAD (101 atoms): 479 s on 16 vCPUs (Intel Xeon).", "relaxations with a learned potential, and not DFT (101 atoms): 11 s on one shared H100.", "rev-vdW-DF2 relaxation of a slab, 6 runs (96 to 101 atoms): 55 to 504 s each on 16 vCPUs (AMD EPYC, Intel Xeon).", "rev-vdW-DF2 single point on a slab, with a search for lower electronic states, 3 runs (96 to 101 atoms): 29 to 1,216 s each on 16 vCPUs (AMD EPYC, Intel Xeon).", "r²SCAN+rVV10 single point on a slab, with a search for lower electronic states, 2 runs (96 to 101 atoms): 116 to 526 s each on 16 vCPUs (AMD EPYC, Intel Xeon).", "optB88-vdW single point on a slab, with a search for lower electronic states, 2 runs (96 to 101 atoms): 31 to 145 s each on 16 vCPUs (AMD EPYC, Intel Xeon).", "RPBE single point on a slab, with a search for lower electronic states, 2 runs (96 to 101 atoms): 21 to 30 s each on 16 vCPUs (AMD EPYC).", "rev-vdW-DF2 force constants of an adsorbate by finite differences in the DFT code (101 atoms): 1,422 s on 16 vCPUs (Intel Xeon)."]}